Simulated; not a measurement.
{"formula": "Ta4InC2S", "space_group": "P-6m2", "property": "plasma frequency and Fermi velocity", "method": {"name": "r²SCAN", "program": "The DFT code and BoltzTraP2 26.3.1", "known_error": "In our tests on 28 metals, its plasma frequencies missed the measured ones by 13% in the median and were mostly too high, most of all in the magnets Fe and FeSn, at 1.7 and 2.6 times the measured."}, "notes": ["BoltzTraP2 interpolated the bands from 320 irreducible k-points. The sums over the Fermi surface are at 300 K, without spin–orbit coupling. The plasma frequency is Drude's, unscreened. All electrons are taken to have one mean free path λ, which isn't calculated. Correlations that make electrons heavier are left out."], "values": {"plasma_frequency_eV": 4.78, "rms_fermi_velocity_1e5_m_per_s": 6.2, "resistivity_times_mean_free_path_1e-16_ohm_m2": 14.3, "lowest_plasma_frequency_eV": 2.4, "highest_plasma_frequency_eV": 5.61, "resistivity_times_mean_free_path_along_best_axis_1e-16_ohm_m2": 10.7, "resistivity_times_mean_free_path_along_worst_axis_1e-16_ohm_m2": 42.1}, "structure": {"cell": {"a": 3.23, "c": 12.91}, "sites": [["Ta", "2g", 0, 0, 0.3614], ["Ta", "2h", "1/3", "2/3", 0.1847], ["In", "1a", 0, 0, 0], ["C", "2i", "2/3", "1/3", 0.2711], ["S", "1d", "1/3", "2/3", 0.5]], "relaxed_in": "r²SCAN", "starting_structure": "a calculated one from the Open Quantum Materials Database"}, "ground_state": {"method": "r²SCAN", "program": "dft", "energy_above_hull_meV_per_atom": 100, "magnetic_order": "none"}, "notes_on_the_results": {"notes": ["The plasma frequency is 5.61 eV in the ab plane and 2.40 along c, with a root mean square of 4.78. On their own k-mesh, these sums have 0.33 states per eV and atom at the Fermi level.", "The resistivity times λ is 10.7 × 10⁻¹⁶ Ω m² in the ab plane and 42.1 along c, with a harmonic mean of 14.3."]}, "run_times": {"this_property": ["r²SCAN single point with band energies, 2 runs (8 atoms, 432 k-points): 17 s (bands at 72 k-points) and 22 s (bands at 132 k-points) on 4 vCPUs (AMD EPYC).", "r²SCAN single point with band energies, 3 runs (8 atoms, 432 k-points, bands at 320 k-points): 10 to 14 s each on 16 vCPUs (AMD EPYC), summing to 36 s.", "BoltzTraP2, band interpolation and Boltzmann transport, 3 runs (8 atoms, 4 bands): from 7 s (320 irreducible k-points) to 9 s (72 irreducible k-points) on 4 vCPUs (AMD EPYC), summing to 24 s.", "Together these used 14 vCPU-minutes."]}}